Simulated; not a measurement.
{"formula": "ScInSe2", "space_group": "R3m", "property": "infrared spectrum", "method": {"name": "r²SCAN+rVV10, from the harmonic vibrations at Γ and the Born charges, with the response to a field in r²SCAN", "program": "dft", "known_error": "In our tests of r²SCAN on 200 measured infrared and Raman lines of 41 crystals, half of the frequencies were within 1.6% and nine in ten within 7%, soft ones worst, but no intensity was compared with a measurement."}, "notes": ["By symmetry, the optical modes are 3A1 + 3E, seen in both Raman and infrared spectra.", "Only a few kinds of bond are examined in naming a mode's motion, so it may also stretch others.", "The lines are at their harmonic, transverse frequencies. Stability away from Γ wasn't calculated. Intensities are areas, averaged over directions and for a mole of the formula as it's written. A relative one has the largest as 100. Brackets give the direction of the field that is absorbed. Only the main shares of the kinetic energy are given."], "caution": "Some of these results are doubtful; see the notes after them.", "values": {"infrared_active_lines": 6, "strongest_line_cm-1": null}, "structure": {"cell": {"a": 3.869, "c": 23.192}, "sites": [["Sc", "3a", 0, 0, 0], ["In", "3a", 0, 0, 0.168], ["Se", "3a", 0, 0, 0.3999], ["Se", "3a", 0, 0, 0.6007]], "relaxed_in": "r²SCAN+rVV10", "starting_structure": "a calculated one from the Alexandria database"}, "ground_state": {"method": "r²SCAN+rVV10", "program": "dft", "energy_above_hull_meV_per_atom": 46, "magnetic_order": "none"}, "notes_on_the_results": {"notes": ["In r²SCAN+rVV10 the gap is only 0.07 eV, under our limit of 0.1 eV, below which the response to a field may not be converged. So the spectrum's numbers are only as calculated, and none but the number of lines counts as a value.", "The Born charges, as means over directions and each element's atoms, are 3.92 for Sc, 2.72 for In and −3.32 for Se. A line's dipole needn't follow from the mean Born charges, since their principal values run from 3.01 to 4.38 for Sc and from 1.92 to 4.32 for In.", "The highest longitudinal wave lies at 301 cm⁻¹.", "The remaining notes are on the crystal's structure and ground state.", "Another structure of this formula, one built by analogy with a form of TlScSe₂, in space group R-3m, lies 10 meV per atom below the crystal.", "In r²SCAN+rVV10, a gap as narrow as this crystal's is often half the real one, or less."]}, "run_times": {"this_property": ["r²SCAN+rVV10 finite-difference Γ-point phonons with their ground state (4 atoms, 256 k-points): 19 s on 16 vCPUs (AMD EPYC).", "r²SCAN DFPT permittivity and Born charges with their ground state (4 atoms, 256 k-points, 500-point k-mesh for the density and further k-points of its own for the field's response): 81 s on 4 vCPUs (AMD EPYC).", "Together these used 10 vCPU-minutes."]}}